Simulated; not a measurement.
{"formula": "Ti4NiC2", "space_group": "Cmcm", "property": "optical response and colour of a metal", "method": {"name": "r²SCAN", "program": "dft", "known_error": "In our tests on 21 metals, its reflectance near 633 nm missed the measured one by 4 percentage points in the median, but by 19 to 28 in copper, TiN and AuAl₂, and in an earlier test by 38 in VN."}, "notes": ["The spectrum is that of independent particles, without local fields or spin–orbit coupling. The free electrons' damping isn't calculated, but taken as 0.1 eV. The transitions between bands are smeared by 0.1 eV, and their lifetimes, which would smooth peaks and dips, are left out.", "A reflectance is a flat surface's at normal incidence, and the colour is that of its mirror reflection in daylight. They and ε are means over polarisations. The film is free-standing and has that mean ε, and the sunlight is AM1.5G. The sphere is far smaller than the wavelength, and a value for a range is a mean over photon energy. The dip is the lowest clear local minimum from 390 to 750 nm, and its place is only rough.", "The lowest plasmon is taken as the first energy at which ε₁ rises through zero with an ε₂ under 2, or under 5 if that zero is sharp. The strongest peak of energy loss can lie far higher. Over 8 eV ε₁ often grazes zero, so the plasmon can be many eV wide, and another zero could have counted. Its energy hasn't been tested against measurement."], "structure": {"cell": {"a": 3.08, "b": 10.247, "c": 10.962}, "sites": [["Ti", "4a", 0, 0, 0], ["Ti", "4c", 0, 0.4347, 0.25], ["Ti", "8f", 0, 0.2662, 0.6085], ["Ni", "4c", 0, 0.1124, 0.25], ["C", "8f", 0, 0.3651, 0.0605]], "relaxed_in": "r²SCAN", "starting_structure": "a calculated one from the Alexandria database"}, "values": {"unscreened_plasma_energy_of_free_electrons_eV": 3.15, "least_unscreened_plasma_energy_over_polarisations_eV": 1.59, "polarisation_of_plasmon_and_onset": "along a", "lowest_plasmon_eV": 18.32, "interband_onset_eV": null, "reflectance_percent": {"450 nm": 47, "550 nm": 43, "633 nm": 45, "650 nm": 46}, "permittivity_at_633_nm": {"ε1": 2.9, "ε2": 14}, "dip_in_reflectance": {"wavelength_nm": 570, "reflectance_percent": 43}, "interband_ε2": {"0.5 eV": 51, "0.75 eV": 45, "1 eV": 35, "1.25 eV": 30, "1.5 eV": 21, "2 eV": 14, "3 eV": 15, "5 eV": 9.3}, "colour_CIELAB": {"L*": 72, "a*": 1, "b*": -3, "C*": 3}, "sunlight_absorbed_by_an_opaque_piece_percent": 46, "daylight_through_a_10_nm_film_percent": 29, "width_of_hyperbolic_range_eV": 0.0, "absorption_of_a_small_sphere_in_water_um2_per_um3": {"400 to 700 nm": 13, "700 to 1350 nm": 5.8}, "mean_interband_ε2_from_800_to_2500_nm": 36}, "ground_state": {"method": "r²SCAN", "program": "dft", "energy_above_hull_meV_per_atom": 39, "magnetic_order": "none"}, "notes_on_the_results": {"notes": ["The free electrons' plasma energy is 3.15 eV (4.6 along a, 2.4 along b and 1.6 along c). The plasmon is given for light polarised along a, where the crystal conducts best. That polarisation's ε₁ first rises through zero at 1.88 eV, but with an ε₂ of 13 that is too damped to count as a plasmon. The lowest zero that is sharp, or has little loss, is the plasmon at 18.32 eV.", "For light polarised along a, the ε₂ of the transitions between bands is already over 1 at 0.3 eV, the lowest energy that is looked at, so no onset is given. A clear window, in which it stays under 1 just above the plasmon, is looked for only where the plasmon lies under 5 eV.", "The absorption of a small sphere of it in water has no strong, clear peak between 0.5 and 5 eV, but rises to 50 μm² per μm³ by 5 eV. The sphere's plasmon needs ε₁ near −3.5 and a small ε₂.", "From 3.38 eV to 5.63 eV, ε₁ is negative for one polarisation and positive for another, and that is the widest of several such stretches. But to count as hyperbolic it has to be larger in size than ε₂ in both, and no such range is 0.05 eV wide. Within that stretch it comes nearest at 4.82 eV, where ε is −0.98 + 9.7i along a, −1.7 + 9.5i along b and 1.5 + 8.7i along c."]}, "run_times": {"this_property": ["r²SCAN single point with independent-particle optics (14 atoms, 384 k-points, 192-point k-mesh for the optics, 182 bands, k·p interpolation between the k-points): 3.5 min on 4 vCPUs (AMD EPYC)."]}}